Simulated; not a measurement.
{"formula": "Ag2GeS3", "space_group": "Cmc2_1", "property": "thermal expansion", "method": {"name": "the quasi-harmonic approximation to first order (Grüneisen's relation), by finite displacements in r²SCAN", "program": "The DFT code for the forces and stresses, with our own scripts for the phonons and their sums", "known_error": "In our test of r²SCAN on 31 insulators without moments, mostly simple and all bonded in three dimensions, the mean coefficient near 300 K was typically 9% from the measured one, and nine in ten were within 20%, while the seven whose axes were compared, all uniaxial, were typically 1 × 10⁻⁶/K off along an axis and 4 at worst, which a crystal that expands more may exceed."}, "notes": ["The phonons are frozen waves at 7 special wavevectors, in supercells of up to 48 atoms, with the crystal pulled and pushed by up to 0.8%.", "The modes and the stiffness are kept as at 0 K, so above 300 K a real crystal's coefficient usually rises further than these do.", "The full quasi-harmonic approximation, which lets the crystal soften as it swells and here, as a simplification, takes each frequency as a straight line in the strain, tends to overshoot in insulators.", "In our test, a finer set of wavevectors typically moved the Grüneisen parameter of a group of modes by under 0.1, but by up to 0.4, and its mean frequency by up to 6%.", "The listed modes are at the volume of 0 K, and their Grüneisen parameters are for pressure from all sides. A single mode's is less sure than a group's, above all at a low frequency.", "Left out are defects, melting and other changes of phase, and any anharmonicity beyond the modes' shift with strain.", "A mean coefficient is over the directions, and at one temperature unless a range is named. The bulk moduli are Reuss's bound. Those at 0 and 300 K are the static lattice's at those temperatures' volumes, so they have only the softening that comes from swelling. The modes are grouped by frequency, and their Grüneisen parameters are weighted by heat capacity. Those, the thermal pressures and any compliances are at the volume of 0 K with zero-point motion, and the mean coefficient is the thermal pressure over three times the modulus there.", "Wavevectors q are in the reciprocal axes of the conventional cell.", "The remaining notes are on the crystal's structure and ground state.", "r²SCAN puts Cu's and Ag's filled d levels too high, so such a compound's gap is typically 0.6 to 1.1 eV too narrow, and can close."], "caution": "Some of these results are doubtful; see the notes after them.", "structure": {"cell": {"a": 11.814, "b": 7.04, "c": 6.451}, "sites": [["Ag", "8b", 0.1549, 0.1475, 0], ["Ge", "4a", 0, 0.3407, 0.4713], ["S", "4a", 0, 0.3592, 0.8348], ["S", "8b", 0.1565, 0.1956, 0.3889]], "relaxed_in": "r²SCAN", "starting_structure": "a calculated one from the Materials Project"}, "values": {"mean_linear_expansion_at_300_K_1e-6_per_K": 6.9, "expansion_by_axis_at_300_K_1e-6_per_K": {"a": 8.2, "b": 22, "c": -9.8}, "thermal_pressure_by_axis_at_300_K_MPa_per_K": {"a": 1.2, "b": 1.8, "c": 0.51}, "compliances_at_0_K_per_TPa": {"S11": 29.1, "S22": 23.9, "S33": 17.4, "S12": -13.8, "S13": -5.74, "S23": -6.55}, "mean_linear_expansion_by_temperature_1e-6_per_K": {"100 K": 2.4, "200 K": 5.8, "300 K": 6.9, "400 K": 7.4, "500 K": 7.6, "700 K": 7.8, "1000 K": null, "1300 K": null}, "mean_linear_expansion_from_300_to_1000_K_1e-6_per_K": null, "fully_quasi_harmonic_expansion_at_300_K_1e-6_per_K": 7.2, "mean_gruneisen_parameter_at_300_K": 0.67, "mean_frequency_by_third_of_the_modes_cm-1": {"lowest": 45, "middle": 167, "highest": 318}, "gruneisen_parameter_by_third_of_the_modes": {"lowest": -0.6, "middle": 1.4, "highest": 1.3}, "part_of_mean_expansion_by_third_of_the_modes_1e-6_per_K": {"lowest": -2.2, "middle": 5.1, "highest": 4.0}, "thermal_pressure_at_300_K_MPa_per_K": 1.1, "zero_point_swelling_percent_of_volume": 0.52, "volume_at_300_K_Å3_per_atom": 22.54, "density_at_300_K_g_per_cm3": 4.72, "static_bulk_modulus_GPa": 56, "bulk_modulus_at_0_K_GPa": 55, "bulk_modulus_at_300_K_GPa": 54, "heat_capacity_at_constant_pressure_at_300_K_J_per_K_mol_atoms": 23.1, "specific_heat_at_300_K_J_per_g_K": 0.36, "calculated_wavevectors": [{"at": "q = (0, 0, 1/4)", "percent_of_zone": 6.2, "modes_as_cm-1_and_gruneisen_parameter": [[19, -2.1], [20, -0.9], [25, -4.1], [32, -2.1], [36, -1.0], [36, 0.2], [44, 1.1], [45, 0.3], [55, 1.5], [57, 1.3], [63, 1.1], [69, 1.2], [98, 0.7], [103, 1.4], [114, 2.2], [124, 1.0], [142, 1.9], [165, 1.1], [176, 1.57], [183, 1.6], [221, 1.55], [222, 1.75], [223, 1.48], [227, 1.56], [230, 1.27], [234, 1.69], [240, 1.56], [246, 1.31], [289, 1.37], [300, 1.56], [337, 1.25], [339, 1.41], [379, 0.93], [396, 0.89], [412, 0.98], [413, 0.96]]}, {"at": "q = (1/4, 1/4, 1/4)", "percent_of_zone": 25.0, "modes_as_cm-1_and_gruneisen_parameter": [[24, -3.9], [25, -3.9], [29, -1.7], [32, -1.3], [35, -1.2], [39, -0.2], [47, 1.1], [49, 1.4], [55, 1.1], [60, 1.1], [66, 1.0], [69, 1.5], [100, 0.8], [110, 1.5], [117, 1.7], [127, 0.9], [144, 1.6], [160, 1.1], [177, 1.75], [181, 1.7], [215, 1.57], [220, 1.6], [223, 1.62], [228, 1.47], [231, 1.52], [233, 1.61], [241, 1.53], [247, 1.43], [284, 1.47], [300, 1.57], [327, 1.45], [343, 1.18], [384, 0.92], [394, 0.89], [414, 0.96], [419, 0.94]]}, {"at": "q = (1/2, 1/2, 1/4)", "percent_of_zone": 12.5, "modes_as_cm-1_and_gruneisen_parameter": [[19, -11.0], [24, -6.1], [29, -2.9], [33, -1.3], [36, -0.8], [38, -0.9], [47, 1.3], [48, 1.4], [58, 0.7], [59, 0.6], [66, 1.8], [77, 1.4], [106, 1.1], [115, 1.5], [118, 1.4], [129, 0.8], [145, 1.4], [157, 1.2], [177, 1.95], [180, 1.86], [215, 1.66], [217, 1.52], [225, 1.62], [226, 1.42], [231, 1.56], [231, 1.55], [242, 1.54], [246, 1.55], [282, 1.5], [300, 1.58], [324, 1.46], [342, 1.14], [386, 0.92], [392, 0.88], [416, 0.95], [423, 0.92]]}, {"at": "q = (0, 1/2, 1/4)", "percent_of_zone": 12.5, "modes_as_cm-1_and_gruneisen_parameter": [[22, -7.8], [25, -4.8], [32, -1.9], [32, -1.5], [35, -1.2], [38, -0.2], [45, 0.7], [48, 1.3], [57, 0.7], [60, 0.6], [65, 1.9], [76, 1.5], [106, 1.1], [114, 1.5], [117, 1.2], [129, 0.8], [145, 1.4], [157, 1.2], [176, 1.96], [181, 1.88], [214, 1.65], [220, 1.44], [224, 1.74], [226, 1.4], [228, 1.55], [234, 1.58], [242, 1.52], [247, 1.55], [282, 1.49], [300, 1.58], [324, 1.45], [343, 1.14], [388, 0.91], [393, 0.88], [412, 0.97], [424, 0.91]]}, {"at": "q = (3/4, 1/4, 1/4)", "percent_of_zone": 25.0, "modes_as_cm-1_and_gruneisen_parameter": [[23, -5.7], [28, -2.9], [31, -2.5], [33, -1.2], [35, -0.8], [40, -0.1], [43, 0.4], [46, 0.8], [54, 1.1], [63, 0.8], [68, 1.6], [77, 1.4], [103, 0.8], [116, 1.5], [119, 1.6], [127, 0.8], [147, 1.6], [159, 1.3], [174, 1.79], [179, 1.65], [210, 1.67], [222, 1.58], [224, 1.46], [227, 1.57], [230, 1.64], [236, 1.54], [242, 1.54], [246, 1.45], [282, 1.51], [299, 1.58], [325, 1.47], [340, 1.18], [383, 0.92], [391, 0.89], [414, 0.96], [430, 0.89]]}, {"at": "q = (1/2, 0, 1/4)", "percent_of_zone": 12.5, "modes_as_cm-1_and_gruneisen_parameter": [[22, -4.7], [28, -1.8], [31, -1.4], [32, -1.7], [38, -0.6], [39, 0.4], [43, 0.4], [46, 0.8], [52, 1.3], [64, 1.1], [68, 1.4], [70, 1.4], [99, 0.7], [110, 1.3], [117, 2.0], [126, 1.0], [146, 1.8], [162, 1.2], [175, 1.55], [179, 1.54], [213, 1.55], [221, 1.7], [225, 1.63], [227, 1.45], [234, 1.49], [236, 1.62], [240, 1.54], [245, 1.34], [284, 1.48], [298, 1.58], [329, 1.47], [337, 1.23], [379, 0.93], [392, 0.9], [414, 0.96], [429, 0.9]]}, {"at": "q = (1, 0, 1/4)", "percent_of_zone": 6.2, "modes_as_cm-1_and_gruneisen_parameter": [[30, -1.6], [31, -1.7], [33, -1.8], [33, -1.7], [38, -0.2], [40, -0.2], [42, 0.8], [46, 0.3], [51, 1.3], [66, 1.1], [70, 1.6], [75, 1.2], [102, 0.7], [116, 1.3], [121, 1.8], [125, 0.8], [150, 1.7], [160, 1.3], [174, 1.57], [175, 1.47], [209, 1.59], [218, 1.75], [227, 1.7], [227, 1.4], [235, 1.61], [235, 1.62], [241, 1.5], [245, 1.36], [281, 1.52], [298, 1.59], [326, 1.48], [338, 1.22], [380, 0.92], [391, 0.89], [415, 0.96], [434, 0.88]]}]}, "measured": ["Measured: density 4.828 g/cm³ (orthorhombic, calculated from lattice parameters, X-ray).", "Measured: density 4.82 g/cm³ (orthorhombic, experimental).", "Measured: volume 22.06 Å³/atom (diffraction)."], "ground_state": {"method": "r²SCAN", "program": "dft", "energy_above_hull_meV_per_atom": 5, "magnetic_order": "none"}, "notes_on_the_results": {"notes": ["The wavevectors were chosen by the learned potentials PET-OMAD and PET-MAD, which give 3.9 and 3.4 × 10⁻⁶/K for the mean coefficient at 300 K, on structures that the potentials relaxed and DFT didn't. In our tests such a set typically missed a denser one's mean coefficient by 1%, and one time in ten by 4%, and an axis by three times as much.", "By 1000 K its length along an axis has changed by over 1.7%, beyond which this first-order theory isn't trusted. At face value, and if the crystal stays solid, its mean coefficients in 10⁻⁶/K are 7.9 at 1000 K, 8.0 at 1300 K and an average of 7.7 from 300 to 1000 K, none of which is counted as a result.", "Modes with a negative Grüneisen parameter, which stiffen as the crystal swells, take 4.3 × 10⁻⁶/K from the mean coefficient, which is 38% of what the rest adds. They lie at 26 cm⁻¹ on average, with 83% of their kinetic energy on Ag.", "In DFT the crystal has no imaginary mode at the wavevectors that were calculated for these numbers, near the volume that zero-point motion gives it. It is stable throughout the zone in the learned potentials PET-OMAD, PET-MAD and PET-OMat, on structures that the potentials relaxed and DFT didn't.", "A separate calculation of its harmonic spectrum, by frozen waves, found no imaginary mode at its own wavevectors.", "The remaining notes are on the crystal's structure and ground state.", "The crystal lies 5 meV per atom above another structure of this formula, one from our own calculations in space group Cc."]}, "run_times": {"this_property": ["The learned potential PET-OMAD, relaxation, and quasi-harmonic phonons in supercells (12-atom unit cell): 96 s on 4 vCPUs (AMD EPYC).", "The learned potential PET-MAD, relaxation, and quasi-harmonic phonons in supercells (12-atom unit cell): 1.8 min on 4 vCPUs (AMD EPYC).", "The learned potential PET-OMat, relaxation, and quasi-harmonic phonons in supercells (12-atom unit cell): 81 s on 4 vCPUs (AMD EPYC).", "r²SCAN single point, 34 runs (12 atoms, 192 k-points): 26 to 43 s each on 4 vCPUs (AMD EPYC), summing to 17 min.", "r²SCAN single point, 888 runs (48 atoms): from 62 s (60 k-points) to 4.2 min (54 k-points) on 16 vCPUs, summing to 33 h.", "Together these used 522 vCPU-hours."]}}